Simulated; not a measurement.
{"formula": "Cu2GaAlTe4", "space_group": "I-4", "property": "lattice thermal conductivity", "of": {"temperature_K": 600}, "method": {"name": "the phonons' Boltzmann equation with three-phonon, four-phonon and isotope scattering, and wave-like tunnelling between branches, on forces from r²SCAN+rVV10", "program": "The DFT code, phono3py 4.13 and FourPhonon 1.3, with our own scripts for the force constants", "known_error": "In our test of r²SCAN near 300 K on 44 crystals that are bonded in three dimensions, it lay typically 13% above single crystals' measured values and 50% above polycrystals', and one in ten was off by a factor of 2."}, "notes": ["Ga and Al are ordered here on sites with like surroundings, over which a real sample may mix them at random. The conductivity is the ordered model's. Scattering by disorder is left out, so the disordered alloy's may be several times lower, above all where it mixes unlike masses.", "The conductivity is a mean over directions, for the perfect lattice as it is at 0 K, whether or not that survives to this temperature.", "The force constants were fitted to the forces in 178 randomly displaced supercells, with Born charges found by perturbation theory with r²SCAN.", "The strongest bonds set the cubic forces' share, which says little of a loosely held atom.", "The carriers' medians are weighted by the heat that each mode carries, and that of the free path needn't be the product of the other two. These medians follow whichever modes still carry the heat, so more scattering can raise them.", "Branches are counted from the lowest at each wavevector.", "The phonons' mesh has 1,210 wavevectors, and a listed mode's share of the heat is that of all its equivalent wavevectors together. The modes nearest Γ also stand for the longer waves that the mesh misses, so their shares, and those of the lowest frequencies, depend on the mesh. The four-phonon rates are sampled at random, so the lifetime and share of a mode that is scattered mostly that way can be far off.", "Tunnelling between branches is in the conductivity, and is left out of the shares of the heat and of the medians.", "The grains' walls are taken to scatter every phonon. The values by axis within one grain have the bulk crystal's tunnelling.", "An element's sites are numbered in the order in which the structure lists them.", "Wavevectors q are in the reciprocal axes of the conventional cell.", "The values leave out spin–orbit coupling.", "The remaining notes are on the crystal's structure and ground state.", "r²SCAN+rVV10 puts Cu's and Ag's filled d levels too high, so such a compound's gap is typically 0.6 to 1.1 eV too narrow, and can close.", "With spin–orbit coupling a gap in r²SCAN+rVV10 is usually too narrow, so it needn't be nearer the real one than the gap without."], "values": {"conductivity_W_per_m_K": 5.2, "conductivity_by_axis_W_per_m_K": {"a": 5.3, "b": 5.3, "c": 5.2}, "isotopically_pure_conductivity_W_per_m_K": 5.3, "conductivity_in_100_nm_grains_W_per_m_K": 2.6, "conductivity_by_axis_within_one_100_nm_grain_W_per_m_K": {"a": 2.7, "b": 2.7, "c": 2.5}, "frequency_below_which_heat_is_carried_in_100_nm_grains_cm-1": {"50%": 44, "90%": 96}, "percent_of_heat_by_the_lowest_three_branches_in_100_nm_grains": 66, "lattice_thermal_diffusivity_mm2_per_s": 3.5, "isochoric_heat_capacity_MJ_per_m3_K": 1.52, "heat_carriers": {"median_free_path_nm": 120, "median_speed_km_per_s": 2.1, "median_lifetime_ps": 54, "percent_of_heat_capacity_that_carries_half_the_heat": 0.68}, "frequency_below_which_heat_is_carried_cm-1": {"50%": 31, "90%": 73}, "percent_of_heat_by_frequency_cm-1": {"0 to 20": 25, "20 to 30": 23, "30 to 40": 19, "40 to 50": 12, "50 to 60": 5, "60 to 70": 5, "70 to 80": 4, "80 to 90": 2, "90 to 100": 2, "over 100": 4}, "percent_of_heat_by_branch": {"1": 34, "2": 27, "3": 21, "4": 2, "5": 3, "6": 3, "7 to 24": 11}, "modes_that_carry_the_most_heat": [{"branch": 3, "at": "q = (1/11, 0, 0)", "equivalent_wavevectors": 4, "frequency_cm-1": 19, "speed_km_per_s": 3.8, "lifetime_ps": 150, "percent_of_heat": 4.7}, {"branch": 1, "at": "q = (1/11, 0, 0)", "equivalent_wavevectors": 4, "frequency_cm-1": 12, "speed_km_per_s": 2.4, "lifetime_ps": 300, "percent_of_heat": 3.7}, {"branch": 3, "at": "q = (1/11, 0, 1/5)", "equivalent_wavevectors": 8, "frequency_cm-1": 31, "speed_km_per_s": 4.0, "lifetime_ps": 56, "percent_of_heat": 3.6}, {"branch": 3, "at": "q = (0, 0, 1/5)", "equivalent_wavevectors": 2, "frequency_cm-1": 21, "speed_km_per_s": 3.7, "lifetime_ps": 190, "percent_of_heat": 3.4}, {"branch": 2, "at": "q = (1/11, 0, 0)", "equivalent_wavevectors": 4, "frequency_cm-1": 13, "speed_km_per_s": 2.5, "lifetime_ps": 220, "percent_of_heat": 3.0}, {"branch": 1, "at": "q = (1/11, 0, 1/5)", "equivalent_wavevectors": 8, "frequency_cm-1": 13, "speed_km_per_s": 1.7, "lifetime_ps": 230, "percent_of_heat": 2.7}, {"branch": 2, "at": "q = (1/11, 0, 1/5)", "equivalent_wavevectors": 8, "frequency_cm-1": 19, "speed_km_per_s": 2.5, "lifetime_ps": 100, "percent_of_heat": 2.5}, {"branch": 3, "at": "q = (1/11, 1/11, 0)", "equivalent_wavevectors": 4, "frequency_cm-1": 30, "speed_km_per_s": 4.0, "lifetime_ps": 58, "percent_of_heat": 1.8}], "heat_capacity_weighted_anharmonic_linewidth_percent_of_frequency": 3.1, "that_linewidth_without_four_phonon_scattering_percent": 1.0, "cubic_forces_at_classical_thermal_displacements_percent_of_harmonic": 29, "four_phonon_percent_of_heat_carrying_phonons_scattering": 27, "tunnelling_percent_of_conductivity": 2}, "structure": {"cell": {"a": 6.009, "c": 11.95}, "sites": [["Cu", "2a", 0, 0, 0], ["Cu", "2c", 0, 0.5, 0.25], ["Ga", "2b", 0, 0, 0.5], ["Al", "2d", 0, 0.5, 0.75], ["Te", "8g", 0.2395, 0.2497, 0.1253]], "relaxed_in": "r²SCAN+rVV10", "starting_structure": "a calculated one from the Open Quantum Materials Database"}, "ground_state": {"method": "r²SCAN+rVV10", "program": "dft", "energy_above_hull_meV_per_atom": 1, "magnetic_order": "none"}, "notes_on_the_results": {"notes": ["The conductivity would be 42% higher without four-phonon scattering, and 1% lower in the relaxation-time approximation.", "Our own correction for the longest sound waves, which phono3py's mesh samples poorly, gives 14% of the conductivity.", "Tunnelling isn't calculated again for the mean values without four-phonon scattering, with one isotope of each element and in grains, but is held at 0.11 W/(m K).", "By the fitted force constants, the lowest optical mode at Γ is 58 cm⁻¹, moving the atoms mostly perpendicular to c, with 58% of its kinetic energy on Te and 35% on Cu (19% on Cu2 and 15% on Cu1); and the lowest mode of the waves that double the cell, at q = (1/2, 1/2, 0), is 43 cm⁻¹, with 63% of its kinetic energy on Te and 29% on Cu (16% on Cu2 and 13% on Cu1).", "A separate calculation of its harmonic spectrum, by frozen waves, found no imaginary mode at its own wavevectors."]}, "run_times": {"this_property": ["Drawing of randomly displaced supercells: 1 s on 4 vCPUs (AMD EPYC).", "r²SCAN+rVV10 single point, 144 runs: from 7 s (32 atoms, 9 k-points) to 26 s (40 atoms, 12 k-points) on 16 vCPUs, summing to 31 min.", "r²SCAN+rVV10 single point, 38 runs (24 atoms): from 15 s (9 k-points) to 55 s (12 k-points) on 4 vCPUs, summing to 20 min.", "r²SCAN DFPT permittivity and Born charges with their ground state (8 atoms, 5×5×5 k-mesh, 8×8×8 k-mesh for the density and further k-points of its own for the field's response): 97 s on 16 vCPUs (Intel Xeon).", "phono3py and FourPhonon, phonon Boltzmann transport with three-phonon scattering and randomly sampled four-phonon processes, after a fit of force constants to given forces (8 atoms, 1,210 three-phonon q-points): 2.5 min on 16 vCPUs (AMD EPYC).", "Together these used 11 vCPU-hours."]}}